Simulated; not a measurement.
{"formula": "Na2AsS2", "space_group": "C2/m", "property": "plasma frequency and Fermi velocity", "method": {"name": "r²SCAN", "program": "The DFT code and BoltzTraP2 26.3.1", "known_error": "In our tests on 28 metals, its plasma frequencies missed the measured ones by 13% in the median and were mostly too high, most of all in the magnets Fe and FeSn, at 1.7 and 2.6 times the measured."}, "caution": "Some of these results are doubtful; see the notes after them.", "structure": {"cell": {"a": 14.156, "b": 5.371, "c": 6.613, "beta": 106.86}, "sites": [["Na", "4i", 0.0438, 0, 0.3025], ["Na", "4i", 0.3419, 0, 0.1126], ["As", "4i", 0.2599, 0, 0.5383], ["S", "4i", 0.1607, 0, 0.7529], ["S", "4i", 0.4113, 0, 0.7593]], "relaxed_in": "r²SCAN", "starting_structure": "a calculated one from the Alexandria database"}, "values": {"plasma_frequency_eV": null, "rms_fermi_velocity_1e5_m_per_s": null, "resistivity_times_mean_free_path_1e-16_ohm_m2": null}, "ground_state": {"method": "r²SCAN", "program": "dft", "energy_above_hull_meV_per_atom": 76, "magnetic_order": "none"}, "notes_on_the_results": {"notes": ["The sums over the Fermi surface are at 300 K, without spin–orbit coupling. The plasma frequency is Drude's, unscreened. All electrons are taken to have one mean free path λ, which isn't calculated. Correlations that make electrons heavier are left out. The figures below failed a check, so they are only a guide, and aren't given as values.", "The plasma frequency is 2.48 eV along b, 0.37 at 2° from c and 0.14 at 2° from the normal to the bc plane, with a root mean square of 1.45. The root-mean-square velocity is 7.87 × 10⁵ m/s. On their own k-mesh, these sums have 0.031 states per eV and atom at the Fermi level.", "The resistivity times λ is 73.9 × 10⁻¹⁶ Ω m² along b, 1700 along c and 13000 normal to the bc plane, with a harmonic mean of 211. A product of over 999 isn't given as a value, since it is only rough, and the k-mesh's noise can make it far too low.", "These figures aren't settled: between the two densest k-meshes that were used, the lowest, the middle and the highest plasma frequency differ by 0.05, 0.18 and 0.37 eV, and their root mean square by 15%.", "A plasma frequency under 0.2 eV may be mostly the k-mesh's noise.", "These figures fail our check of the slopes at some points, where the interpolated ones are about 31% too shallow.", "The remaining notes are on the crystal's structure and ground state.", "The ground state's bands, in r²SCAN, touch or overlap only slightly, and that functional can close a real gap."]}, "run_times": {"this_property": ["r²SCAN single point with band energies, 18 runs (10 atoms, 200 k-points): from 9 s (bands at 238 k-points) to 50 s (bands at 2,491 k-points) on 16 vCPUs, summing to 8.3 min.", "BoltzTraP2, band interpolation and Boltzmann transport, 4 runs (10 atoms, 2 bands): from 3 s (95 irreducible k-points) to 19 s (1,825 irreducible k-points) on 4 vCPUs (AMD EPYC), summing to 31 s.", "BoltzTraP2, band interpolation and Boltzmann transport, 2 runs (10 atoms, 2 bands): 70 s (5,514 irreducible k-points) and 9.7 min (14,945 irreducible k-points) on 32 vCPUs.", "Together these used 8.0 vCPU-hours."]}}